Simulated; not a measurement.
{"formula": "AgCd2AlO4", "space_group": "I-42m", "property": "Seebeck coefficient against doping and temperature", "of": {"carriers": "holes"}, "method": {"name": "Boltzmann equation at a constant relaxation time, on HSE06's bands with spin–orbit coupling, as our own script fitted them to its levels and r²SCAN's", "program": "The DFT code and BoltzTraP2 26.3.1", "known_error": "In our tests on 16 doped crystals with gaps under 1 eV in r²SCAN, it missed 66 measured coefficients by 20 μV/K in the median, and nine in ten by under 70."}, "notes": ["BoltzTraP2 interpolated the bands from 131 k-points that symmetry leaves distinct, and misses further points near the edges by about 1 meV.", "Each mass is that of one parabolic band with as many holes and the same conductivity or Seebeck coefficient.", "The values without an axis are for grains of all orientations side by side.", "While one sign of carrier conducts, the coefficient depends on how the relaxation time changes with energy, and not on its length. The second set of values has scattering in proportion to the density of states, which in doped crystals missed measurements by more, nearly always falling short, and sometimes had the wrong sign.", "Doping only moves the Fermi level in the static crystal's bands, which is crude at 10²¹ per cm³. Phonon drag and polarons are left out, and whether the crystal can be so doped or so heated isn't calculated.", "The remaining notes are on the crystal's structure and ground state.", "r²SCAN puts Cu's and Ag's filled d levels too high, so such a compound's gap is typically 0.8 to 1.5 eV too narrow, and can close."], "caution": "Some of these results are doubtful; see the notes after them.", "structure": {"cell": {"a": 5.116, "c": 8.756}, "sites": [["Ag", "2a", 0, 0, 0], ["Cd", "4d", 0, 0.5, 0.25], ["Al", "2b", 0, 0, 0.5], ["O", "8i", 0.2011, 0.2011, 0.3854]], "relaxed_in": "r²SCAN", "starting_structure": "a calculated one from the Alexandria database"}, "values": {"net_doping_per_cm3": [1e+18, 1e+19, 1e+20, 1e+21], "seebeck_coefficient_microvolt_per_K": {"300 K": [725, 527, 330, 145], "600 K": [793, 595, 397, 200], "900 K": [800, 622, 424, 225]}, "seebeck_coefficient_with_scattering_by_density_of_states_microvolt_per_K": {"300 K": [664, 466, 275, 121], "600 K": [764, 566, 368, 180], "900 K": [-59, 592, 410, 215]}, "seebeck_coefficient_by_axis_microvolt_per_K": {"a": {"300 K": [728, 530, 333, 147], "600 K": [794, 596, 398, 201], "900 K": [807, 623, 424, 225]}, "c": {"300 K": [668, 470, 273, 97], "600 K": [759, 560, 363, 178], "900 K": [593, 606, 411, 218]}}, "conductivity_over_relaxation_time_1e18_per_ohm_m_s": {"300 K": [0.013, 0.13, 1.3, 12], "600 K": [0.011, 0.11, 1.1, 11], "900 K": [0.0099, 0.098, 0.97, 9.4]}, "conductivity_over_relaxation_time_by_axis_1e18_per_ohm_m_s": {"a": {"300 K": [0.018, 0.18, 1.8, 17], "600 K": [0.016, 0.16, 1.6, 16], "900 K": [0.014, 0.14, 1.4, 14]}, "c": {"300 K": [0.0018, 0.018, 0.17, 1.2], "600 K": [0.0011, 0.011, 0.11, 0.91], "900 K": [0.00098, 0.0086, 0.085, 0.79]}}, "undoped_seebeck_coefficient_microvolt_per_K": {"900 K": -579}, "undoped_seebeck_coefficient_with_scattering_by_density_of_states_microvolt_per_K": {"900 K": -707}, "undoped_seebeck_coefficient_by_axis_microvolt_per_K": {"a": {"900 K": -507}, "c": {"900 K": -744}}, "undoped_conductivity_over_relaxation_time_1e18_per_ohm_m_s": {"900 K": 0.0035}, "undoped_conductivity_over_relaxation_time_by_axis_1e18_per_ohm_m_s": {"a": {"900 K": 0.0037}, "c": {"900 K": 0.0032}}, "undoped_carriers_of_each_sign_per_cm3": {"900 K": 3.5e+16}, "fermi_level_below_the_valence_band_top_eV": {"300 K": [-0.15, -0.09, -0.03, 0.05], "600 K": [-0.36, -0.24, -0.12, 0.02], "900 K": [-0.58, -0.4, -0.22, -0.03]}, "conductivity_mass_in_electron_masses": {"300 K": [2.2, 2.2, 2.3, 2.4], "600 K": [2.5, 2.5, 2.5, 2.6], "900 K": [2.9, 2.9, 2.9, 3.0]}, "seebeck_mass_in_electron_masses": {"300 K": [6.0, 6.0, 6.0, 5.8], "600 K": [5.1, 5.1, 5.1, 4.8], "900 K": [4.2, 4.2, 4.2, 4.0]}, "highest_power_factor_over_relaxation_time_1e10_W_per_m_K2_s": {"300 K": 25, "600 K": 43, "900 K": 47}, "doping_at_that_power_factor_per_cm3": {"300 K": 8e+20, "600 K": 1e+21, "900 K": 1e+21}, "seebeck_coefficient_at_that_power_factor_microvolt_per_K": {"300 K": 160, "600 K": 200, "900 K": 225}, "gap_of_these_bands_eV": 1.34}, "ground_state": {"method": "r²SCAN", "program": "dft", "energy_above_hull_meV_per_atom": 93, "magnetic_order": "none"}, "notes_on_the_results": {"notes": ["The bands are r²SCAN's, corrected by a fit to HSE06's own levels at 56 k-points. Near the edges the fit misses a point that is left out of it by about 1 meV, on average.", "The bands have a gap of 1.34 eV, against a gap of 0.25 eV in r²SCAN with spin–orbit coupling.", "Within 0.3 eV of their top, the valence bands have maxima at a point near k = (0.57, 0, 0) (4 valleys). Here k is in the reciprocal axes of the conventional cell. Valleys with a barrier of under 15 meV between them count as one.", "The undoped crystal's own electrons and holes change the coefficient by 10 μV/K or more up to 10¹⁸ per cm³ at 900 K, and the second set's often at heavier doping and lower temperature too. Those values hang on the gap, and on giving electrons and holes the same relaxation time.", "The undoped values hang on the gap, and the coefficient above all on the assumption that electrons and holes have the same relaxation time. At 900 K they hold only for a perfect crystal, since a real one's defects can outnumber so few carriers. At 900 K the coefficient can be tens of μV/K off, since the sums count no state over 18 kT from the Fermi level. At 300 and 600 K the gap is too wide for the sums to give them.", "The highest power factor is sought among the dopings of 10¹⁷ to 10²¹ per cm³ that give the coefficient the carriers' own sign, and leave the Fermi level within 0.5 eV of the gap. At 600 and 900 K it is still rising at one of those limits."]}, "run_times": {"this_property": ["r²SCAN+SOC single point with band energies, 3 runs (8 atoms, 200 k-points): from 9 s (bands at 19 k-points) to 16 s (bands at 103 k-points) on 16 vCPUs (AMD EPYC), summing to 38 s.", "r²SCAN+SOC single point with band energies, 2 runs (8 atoms, 200 k-points): 17 s (bands at 8 k-points) and 22 s (bands at 10 k-points) on 4 vCPUs (AMD EPYC).", "Gaussian-process model of a hybrid's correction to the bands, 3 runs: 1 to 2 s each on 4 vCPUs (Intel Xeon), summing to 4 s.", "HSE06+SOC single point with band energies, 2 runs (8 atoms, 32 k-points, light settings): 38 s (bands at 20 k-points) and 55 s (bands at 28 k-points) on 16 vCPUs (AMD EPYC).", "BoltzTraP2, band interpolation and Boltzmann transport (8 atoms, 10 bands, 131 irreducible k-points): 7 s on 4 vCPUs (Intel Xeon).", "BoltzTraP2, band interpolation and search for valleys (8 atoms, 10 bands, 131 irreducible k-points): 2 s on 4 vCPUs (Intel Xeon).", "Together these used 38 vCPU-minutes."]}}